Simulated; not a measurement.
{"property": "binding energies and charge levels of a defect pair", "host": "crystalline InGaZnO₄, with Ga and Zn ordered in rows", "formula": "InGaZnO4", "space_group": "P2/m", "defect": "Al on a site of Zn next to Sn on a site of Ga", "symbol": "Al_Zn–Sn_Ga", "method": "The defects' values and the gaps are calculated by DFT, and not measured. The main ones are the hybrid HSE06's, with PBE0's and r²SCAN's beside them where those were obtained. The program is the DFT code, a plane-wave PAW code, at 420 eV, with one mean-value k-point in each supercell. In every functional the cell is held at r²SCAN's lattice, and the host's sites and the distances between them are r²SCAN's. At each charge r²SCAN relaxed many starts in the small cell (sites, bonds made or broken, spins and random moves), and the best of those in the main cell. HSE06 then relaxed the best few at the charges that might be stable, with further starts where a carrier might settle on one atom. PBE0, whose gap is wider, relaxed HSE06's lowest states again. Charged cells have Kumagai and Oba's correction (Phys. Rev. B 89, 195205), by our own code, with the static permittivity. Band edges are the perfect crystal's in the same functional, a hybrid's from a coarse mesh plus r²SCAN's change to a fine one, and they aren't shifted to the measured gap. As a check of the size, r²SCAN's lowest structures were relaxed again in the large cell. There is no spin–orbit coupling, dispersion term or vibrational energy. Each run's spin is collinear and fixed. Open shells with no net spin were tried only on dangling bonds in a covalent crystal, or where some moments had turned over by themselves. Holes on separate anions were mostly tried only with parallel spins, so their net spin is undecided.", "known_error": "Against 60 measured levels of pairs, most of them in Si and none a deep one in an oxide, this method's HSE06 missed by 0.09 eV on average and by at most 0.42, so close levels or spins may be in the wrong order, and 14 of the 60 came out metastable or at or beyond a band's edge. Against 18 measured binding energies HSE06 missed by 0.21 eV on average and by at most 0.74, nearly always binding too strongly. Other functionals' values weren't checked against measurements. Levels in wide-gap oxides and nitrides are probably less sure, since they move with the share of exact exchange. The large cell moved about 95% of r²SCAN's levels and bindings by 0.09 eV or less, though it tends to move a layered host's further. Searching 61 defects again, with three times the random moves, found a lower state in HSE06 for 5 of them, by 0.2 to 0.5 eV, and at 7 of 183 stable charges.", "definitions": "The two parts are nearest neighbours of their kinds of site, and an interstitial lies beside its partner or on an atom beside it. A binding energy is the separate parts' energy less the pair's, so it's positive where they attract. At a fixed charge the parts share it in the cheapest way that their counted states allow, which may leave a hole (h⁺) or an electron (e⁻) to the crystal. At a given Fermi level each has its own stable charge, and electrons come and go at that level. A neutral defect is the lowest of its neutral state and its charged ones with their carriers given to the crystal, at the band's edge or self-trapped. Each charge has the lowest sites, shape and spin that were found for it, so a level may join states on unlike sites. Levels are thermodynamic. Stable charges, structures and unlabelled values are HSE06's. A level at or just beyond an edge is of a localised state, and may lie inside the real gap, above all where HSE06's is too narrow. Another functional's values are for the same charges, from its own valence band, and may lie outside its own gap. They're left out where no such state was obtained in it, or its lowest isn't counted. A state isn't counted if a carrier has over 30% of its weight spread on the far half of the atoms, so shallow, hydrogen-like levels are missing, and such a donor or acceptor shows as charged across the gap. Nor is one in which the host breaks down at an extreme charge, by joining its anions with more holes than the parts bring or by further atoms leaving their sites, though most that have a milder charge's shape do count, as do most pairs with v_O at +2. Such states weren't searched in full. A state's energy is its cell's less the perfect cell's, with its electrons exchanged at the valence band's top and no reservoir for its atoms. Its nearest atoms are in Å from its middle. An atom's moment is the spin in its share of the cell, which can be a neighbour's dangling bond's. A small v is a vacancy.", "notes_with_values_in_HSE06_unless_they_name_another_method": [], "band_gap_eV": {"HSE06": 2.98, "PBE0": 3.68, "r2SCAN": 1.78}, "binding_energies": {"at_fixed_charge": [{"reaction": "Al_Zn(+1) + Sn_Ga(+1) → Al_Zn–Sn_Ga(+2)", "binding_eV": {"HSE06": -0.34, "PBE0": -0.34, "r2SCAN": -0.33, "r2SCAN_in_the_large_cell": -0.35}}], "by_fermi_level_in_HSE06": [{"fermi_level": "the valence band's top", "reaction": "Al_Zn(+1) + Sn_Ga(+1) → Al_Zn–Sn_Ga(+2)", "binding_eV": {"HSE06": -0.34}}, {"fermi_level": "mid-gap", "reaction": "Al_Zn(+1) + Sn_Ga(+1) → Al_Zn–Sn_Ga(+2)", "binding_eV": {"HSE06": -0.34}}, {"fermi_level": "the conduction band's bottom", "reaction": "Al_Zn(+1) + Sn_Ga(+1) → Al_Zn–Sn_Ga(+2)", "binding_eV": {"HSE06": -0.34}}], "between_neutral_defects_in_HSE06": {"binding_eV": {"HSE06": -0.34}, "with_their_carriers_in_the_crystal": ["Al_Zn–Sn_Ga(+2)", "Al_Zn(+1)", "Sn_Ga(+1)"]}}, "stable_charges_in_HSE06": [2], "charge_transition_levels": [], "levels_at_or_just_beyond_an_edge_in_HSE06": [{"transition": "(+2/0)", "above_valence_band_eV": {"HSE06": 3.22, "r2SCAN": 2.24}, "below_conduction_band_in_HSE06_eV": -0.23}], "parts_alone": {"Al_Zn": {"stable_charges_in_HSE06": [1], "charge_transition_levels": []}, "Sn_Ga": {"stable_charges_in_HSE06": [1], "charge_transition_levels": []}}, "states": [{"method": "HSE06", "charge": 2, "stable_for_fermi_levels_eV": [0.0, 2.98], "net_spin_μB": 0, "structure": "One Al lies on a 5-fold site of Zn, with 4 O at 1.78 to 1.82 Å. One Sn lies on a 5-fold site of Ga, with 5 O at 1.98 to 2.11 Å. Those two atoms are 3.32 Å apart.", "energy_eV": {"HSE06": 529.221}, "of_which_Kumagai_Oba_correction_eV": 0.655, "nearest_atoms": ["Al -0.82 -1.44 -0.09", "Sn 0.82 1.44 0.09", "O 0.75 -2.23 0.21", "O -0.83 0.34 0.19", "O -2.38 -2.32 0.21", "O -0.85 -1.42 -1.90", "O 2.52 0.45 0.30", "O 0.80 3.41 0.29", "O 0.86 1.47 -1.92", "O 0.75 1.41 2.19", "O -0.73 -1.35 2.25"], "next_state_found": {"method": "HSE06", "higher_by_eV": {"HSE06": 0.24}, "net_spin_μB": 0, "structure": "One Al lies on a 5-fold site of Zn, with 4 O at 1.78 to 1.85 Å. One Sn lies on a 5-fold site of Ga, with 5 O at 1.96 to 2.20 Å. Those two atoms are 3.26 Å apart."}}, {"method": "HSE06", "charge": 0, "stable_for_fermi_levels_eV": null, "net_spin_μB": 0, "structure": "One Al lies on a 5-fold site of Zn, with 5 O at 1.82 to 1.89 Å. One Sn lies 0.33 Å from a 5-fold site of Ga, with 5 O at 2.10 to 2.58 Å. Those two atoms are 3.26 Å apart.", "energy_eV": {"HSE06": 535.655}, "of_which_Kumagai_Oba_correction_eV": 0}], "search": {"charges_tried": [0, 1, 2], "r2SCAN_relaxations_in_the_small_cell": 152, "r2SCAN_relaxations_in_the_main_cell": 12, "HSE06_relaxations": 5}, "host_crystal": {"lattice": "relaxed in r²SCAN", "primitive_cell_Å": ["6.6339 0.0247 0.0277", "-1.6478 2.8541 0.0000", "1.6985 0.9806 8.6079"], "atoms_Å": ["Ga 1.6543 2.8578 0.0470", "In 1.6927 2.8800 5.5759", "Ga 0.0327 1.9216 2.4968", "O 1.6350 2.8467 2.2002", "O 0.0520 1.9327 0.3436", "O 6.6606 1.9428 4.4664", "O 5.0066 0.9878 6.7130", "Zn 1.6929 0.9774 8.5639", "In 5.0097 2.8923 5.5897", "Zn 3.3403 1.9285 2.5878", "O 5.0529 2.9173 2.3209", "O 3.2680 1.8868 0.2505", "O 3.3670 1.9440 4.5695", "O 1.6662 0.9620 6.5822"], "static_permittivity_in_r2SCAN_xx_yy_zz": [9.2, 9.1, 17.2], "supercells": {"small": {"atoms": 84, "nearest_image_Å": 9.9}, "main": {"atoms": 168, "nearest_image_Å": 13.2, "matrix": [[-2, -3, 1], [0, 3, -1], [-1, -3, -1]], "k_point": [0.147, 0.187, -0.292]}, "large": {"atoms": 336, "nearest_image_Å": 17.3}}}, "run_times": ["search of many r²SCAN relaxations, four at a time, in the small cell, 7 runs (84 atoms): 915 to 1,885 s each on 16 vCPUs (AMD EPYC).", "r²SCAN relaxation, in the main cell, 13 runs: 86 to 327 s each on 8 vCPUs (AMD EPYC).", "HSE06 band edges, in the primitive cell (14 atoms): 20 s on 32 vCPUs (AMD EPYC).", "r²SCAN band edges, in the primitive cell, 2 runs (14 atoms): 8 to 75 s each on 32 vCPUs (AMD EPYC).", "HSE06 relaxation, in the main cell, 6 runs: 7 to 25 s each on one H100.", "r²SCAN relaxation, in the large cell: 64 s on 32 vCPUs (AMD EPYC).", "r²SCAN relaxation, in the large cell: 7 s on one H100.", "PBE0 relaxation, in the main cell, 2 runs: 7 s each on one H100.", "PBE0 band edges, in the primitive cell (14 atoms): 19 s on 32 vCPUs (AMD EPYC)."]}